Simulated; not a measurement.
{"formula": "CaZrO3", "space_group": "Pm-3m", "property": "cell", "units": {"volume": "Å³ per atom", "a": "Å"}, "notes": ["A calculated cell leaves out zero-point and thermal expansion, unless its method names them.", "The starting structure is a calculated one from the Materials Project, with 5 atoms in the primitive cell.", "A method without structure_from relaxed the crystal itself. Its time sums all of its runs on this crystal, with any search of magnetic orders. A method with structure_from starts from that ground state, whose runs its time leaves out, and so does one with relaxed_again_from, which then relaxes the crystal by its own method. Runs on elements and free atoms, which many crystals share, are mostly left out too. Machines differ, so like runs' times can differ severalfold. K-points are counted before symmetry."], "calculated": {"learned potentials": [{"method": "MACE-MPA-0 (a learned potential that was trained on PBE), at its own relaxed structure and not DFT's", "program": "UPET 0.3.1; MACE 0.3.16; ASE 3.30", "calculation": "a look by learned potentials", "values": {"volume": 14.4}, "vCPU_hours": 0.86, "longest_run": "The learned potentials MACE-MPA-0, PET-MAD, PET-OMat and PET-OMATPES, relaxation in each (112 atoms): 1.9 min on 4 vCPUs (AMD EPYC)", "time_is_shared_with": ["PET-MAD", "PET-OMATPES", "PET-OMat"]}, {"method": "PET-MAD (a learned potential that was trained on r²SCAN), at its own relaxed structure and not DFT's", "program": "UPET 0.3.1; MACE 0.3.16; ASE 3.30", "calculation": "a look by learned potentials", "values": {"volume": 13.86}, "vCPU_hours": 0.86, "longest_run": "The learned potentials MACE-MPA-0, PET-MAD, PET-OMat and PET-OMATPES, relaxation in each (112 atoms): 1.9 min on 4 vCPUs (AMD EPYC)", "time_is_shared_with": ["PET-OMATPES", "PET-OMat", "MACE-MPA-0"]}, {"method": "PET-OMat (a learned potential that was trained on PBE), at its own relaxed structure and not DFT's", "program": "UPET 0.3.1; MACE 0.3.16; ASE 3.30", "calculation": "a look by learned potentials", "values": {"volume": 14.15}, "vCPU_hours": 0.86, "longest_run": "The learned potentials MACE-MPA-0, PET-MAD, PET-OMat and PET-OMATPES, relaxation in each (112 atoms): 1.9 min on 4 vCPUs (AMD EPYC)", "time_is_shared_with": ["PET-MAD", "PET-OMATPES", "MACE-MPA-0"]}, {"method": "PET-OMATPES (a learned potential that was trained on r²SCAN), at its own relaxed structure and not DFT's", "program": "UPET 0.3.1; MACE 0.3.16; ASE 3.30", "calculation": "a look by learned potentials", "values": {"volume": 13.91}, "vCPU_hours": 0.86, "longest_run": "The learned potentials MACE-MPA-0, PET-MAD, PET-OMat and PET-OMATPES, relaxation in each (112 atoms): 1.9 min on 4 vCPUs (AMD EPYC)", "time_is_shared_with": ["PET-MAD", "PET-OMat", "MACE-MPA-0"]}], "the local density approximation": [{"method": "LDA", "program": "our DFT code", "values": {"volume": 13.43, "a": 4.064}, "vCPU_hours": 0.058, "longest_run": "Our DFT code, LDA relaxation (5 atoms, 128 k-points, 5 steps): 10 s on 4 vCPUs (Intel Xeon)"}], "GGAs": [{"method": "BLYP", "program": "our DFT code", "values": {"volume": 14.48, "a": 4.168}, "vCPU_hours": 0.062, "longest_run": "Our DFT code, BLYP relaxation (5 atoms, 128 k-points, 5 steps): 11 s on 4 vCPUs (Intel Xeon)"}, {"method": "PBE", "program": "VASP 6.6.1", "values": {"volume": 14.14, "a": 4.135}}, {"method": "PBE", "program": "our DFT code", "values": {"volume": 14.15, "a": 4.136}, "vCPU_hours": 0.069, "longest_run": "Our DFT code, PBE single point with band energies (5 atoms, 128 k-points, bands at 49 k-points): 12 s on 4 vCPUs (Intel Xeon)"}, {"method": "PBEsol", "program": "our DFT code", "values": {"volume": 13.76, "a": 4.098}, "vCPU_hours": 0.068, "longest_run": "Our DFT code, PBEsol relaxation (5 atoms, 128 k-points, 4 steps): 10 s on 4 vCPUs (Intel Xeon)"}, {"method": "PBEsol", "program": "VASP 6.6.1", "values": {"volume": 13.77, "a": 4.098}}, {"method": "revPBE", "program": "our DFT code", "values": {"volume": 14.39, "a": 4.159}, "vCPU_hours": 0.06, "longest_run": "Our DFT code, revPBE relaxation (5 atoms, 128 k-points, 5 steps): 10 s on 4 vCPUs (Intel Xeon)"}, {"method": "RPBE", "program": "our DFT code", "values": {"volume": 14.47, "a": 4.167}, "vCPU_hours": 0.06, "longest_run": "Our DFT code, RPBE relaxation (5 atoms, 128 k-points, 5 steps): 9 s on 4 vCPUs (Intel Xeon)"}], "GGAs with dispersion forces": [{"method": "BEEF-vdW", "program": "VASP 6.6.1", "values": {"volume": 14.27, "a": 4.147}}, {"method": "optB86b-vdW", "program": "VASP 6.6.1", "values": {"volume": 13.92, "a": 4.114}}, {"method": "optB88-vdW", "program": "VASP 6.6.1", "values": {"volume": 14.0, "a": 4.121}}, {"method": "PBE+D3", "program": "our DFT code", "values": {"volume": 13.92, "a": 4.114}, "vCPU_hours": 0.06, "longest_run": "Our DFT code, PBE+D3 relaxation (5 atoms, 128 k-points, 4 steps): 8 s on 4 vCPUs (Intel Xeon)"}, {"method": "rev-vdW-DF2", "program": "VASP 6.6.1", "values": {"volume": 13.95, "a": 4.117}}, {"method": "revPBE+D3", "program": "our DFT code", "values": {"volume": 13.94, "a": 4.116}, "vCPU_hours": 0.063, "longest_run": "Our DFT code, revPBE+D3 relaxation (5 atoms, 128 k-points, 4 steps): 10 s on 4 vCPUs (Intel Xeon)"}, {"method": "rVV10", "program": "VASP 6.6.1", "values": {"volume": 14.27, "a": 4.148}}, {"method": "vdW-DF-cx", "program": "VASP 6.6.1", "values": {"volume": 13.85, "a": 4.106}}, {"method": "vdW-DF2", "program": "VASP 6.6.1", "values": {"volume": 14.65, "a": 4.184}}, {"method": "vdW-DF3-opt2", "program": "VASP 6.6.1", "values": {"volume": 13.9, "a": 4.111}}], "meta-GGAs": [{"method": "LAK", "program": "VASP 6.6.1", "values": {"volume": 14.17, "a": 4.138}}, {"method": "MS2", "program": "VASP 6.6.1", "values": {"volume": 13.9, "a": 4.111}}, {"method": "revTPSS", "program": "VASP 6.6.1", "values": {"volume": 14.03, "a": 4.124}}, {"method": "r²SCAN", "program": "our DFT code", "values": {"volume": 13.9, "a": 4.112}, "vCPU_hours": 0.06, "longest_run": "Our DFT code, r²SCAN relaxation (5 atoms, 128 k-points, 4 steps): 10 s on 4 vCPUs (Intel Xeon)"}, {"method": "r²SCAN", "program": "VASP 6.6.1", "values": {"volume": 13.9, "a": 4.112}}, {"method": "r²SCAN", "program": "ABINIT 10.8.3", "values": {"volume": 13.88, "a": 4.11}}, {"method": "r²SCAN+D3", "program": "our DFT code", "values": {"volume": 13.79, "a": 4.101}, "vCPU_hours": 0.067, "longest_run": "Our DFT code, r²SCAN+D3 relaxation (5 atoms, 128 k-points, 4 steps): 11 s on 4 vCPUs (Intel Xeon)"}, {"method": "r²SCAN+D4", "program": "our DFT code", "values": {"volume": 13.84, "a": 4.105}, "vCPU_hours": 0.072, "longest_run": "Our DFT code, r²SCAN+D4 relaxation (5 atoms, 128 k-points, 4 steps): 12 s on 4 vCPUs (Intel Xeon)"}, {"method": "r²SCAN+rVV10", "program": "our DFT code", "values": {"volume": 13.81, "a": 4.103}, "vCPU_hours": 0.066, "longest_run": "Our DFT code, r²SCAN+rVV10 relaxation (5 atoms, 128 k-points, 4 steps): 10 s on 4 vCPUs (Intel Xeon)"}, {"method": "SCAN", "program": "VASP 6.6.1", "values": {"volume": 13.87, "a": 4.109}}], "hybrid functionals": [{"method": "B3LYP", "program": "our DFT code", "values": {"volume": 14.11, "a": 4.132}, "vCPU_hours": 0.13, "longest_run": "Our DFT code, r²SCAN relaxation (5 atoms, 128 k-points, 4 steps): 10 s on 4 vCPUs (Intel Xeon)"}, {"method": "HSE06", "program": "our DFT code", "values": {"volume": 13.81, "a": 4.102}, "vCPU_hours": 0.22, "longest_run": "Our DFT code, HSE06 relaxation (5 atoms, 54 k-points, 4 steps): 20 s on 16 vCPUs (Intel Xeon)"}, {"method": "HSE06", "program": "VASP 6.6.1", "values": {"volume": 13.82, "a": 4.103}}, {"method": "HSE06+D3", "program": "our DFT code", "values": {"volume": 13.52, "a": 4.073}, "vCPU_hours": 0.16, "longest_run": "Our DFT code, HSE06 single point with band energies (5 atoms, 5×5×5 k-mesh, bands at 1 k-point): 11 s on 16 vCPUs (AMD EPYC)"}, {"method": "HSEsol", "program": "our DFT code", "values": {"volume": 13.56, "a": 4.077}, "vCPU_hours": 0.15, "longest_run": "Our DFT code, HSEsol relaxation (5 atoms, 54 k-points, 4 steps): 12 s on 16 vCPUs (Intel Xeon)"}, {"method": "PBE0", "program": "our DFT code", "values": {"volume": 13.81, "a": 4.102}, "vCPU_hours": 0.13, "longest_run": "Our DFT code, r²SCAN relaxation (5 atoms, 128 k-points, 4 steps): 10 s on 4 vCPUs (Intel Xeon)"}, {"method": "r²SCAN0", "program": "our DFT code", "values": {"volume": 13.69, "a": 4.091}, "vCPU_hours": 0.21, "longest_run": "Our DFT code, r²SCAN0 single point with band energies (5 atoms, 5×5×5 k-mesh, bands at 1 k-point): 23 s on 16 vCPUs (Intel Xeon)"}, {"method": "r²SCANh", "program": "our DFT code", "values": {"volume": 13.82, "a": 4.104}, "vCPU_hours": 0.14, "longest_run": "Our DFT code, r²SCAN relaxation (5 atoms, 128 k-points, 4 steps): 10 s on 4 vCPUs (Intel Xeon)"}]}, "without_a_value": [{"methods": ["AM05 in VASP"], "why": "It gave no result. The electrons did not reach self-consistency."}, {"methods": ["r²SCAN-L in VASP"], "why": "Our set-up doesn't run it."}, {"methods": ["OFR2 in VASP"], "why": "Our set-up doesn't run it."}], "notes_on_the_results": {"notes": ["At room temperature the crystal is orthorhombic, so a measurement may be of that form and not of this one."]}}